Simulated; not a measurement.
{"formula": "RbNa3SnO4", "space_group": "I4_1/a", "property": "relaxed structure and formation energy", "method": {"name": "r²SCAN", "program": "dft", "known_error": "On oxides and halides in our tests, it missed measured formation enthalpies by 0.07 eV per atom and volumes by 1% on average. Its competing phases and elements may have used any of our builds. Put on one zero, their energies agreed within 0.13 meV per atom in nine of ten, but about one magnetic run in fifty ended in another state."}, "notes": ["The values with spin–orbit coupling rest on a further run, with no atom moved. All the others leave it out.", "The hull is built from a list of measured and predicted phases of these elements, in the same method. Most of those were relaxed by a learned potential and then loosely by DFT, which in a few left the potential's cell as it was.", "A label such as Na1 counts that element's sites, in the structure's order.", "The formation energy is relative to bcc Rb, bcc Na, grey Sn and O₂ molecules.", "Our list of phases has no other structure of this formula, so none was compared.", "The gap in r²SCAN is typically 20 to 30% too narrow, by our tests."], "values": {"formation_energy_eV_per_atom": -1.701, "energy_above_hull_meV_per_atom": 8, "cohesive_energy_eV_per_atom": 3.77, "band_gap_eV": 2.95, "gap_is_direct": false, "least_direct_gap_eV": 2.99, "density_g_per_cm3": 3.66, "volume_Å3_per_atom": 16.98, "magnetic_order": "none", "formation_energy_with_spin_orbit_eV_per_atom": -1.699, "band_gap_with_spin_orbit_eV": 2.95, "least_direct_gap_with_spin_orbit_eV": 2.98, "dimensions_of_bonding": 3, "is_polar": false, "nearest_neighbours_Å": {"Sn–O": 1.96, "Na–O": 2.21, "Rb–O": 2.96}, "neighbours": {"Rb": "7 O at 2.96 to 3.46 Å and 5 Na at 3.43 to 3.57 Å [2 more O at 4.05 to 4.13 Å]", "Na1": "5 O (4 at 2.26 to 2.50 and 1 at 2.99 Å)", "Na2 and Na3": "4 O at 2.21 to 2.47 Å [NaO₄, with angles of 80 to 126°]", "Sn": "4 O (1 at 1.96 and 3 at 1.97 Å) [SnO₄ tetrahedron, angles 103 to 117°]", "O1": "1 Sn at 1.97 Å, 4 Na (3 at 2.26 to 2.47 and 1 at 2.99 Å) and 1 Rb at 2.97 Å", "O2 and O4": "1 Sn at 1.96 to 1.97 Å, 3 Na at 2.29 to 2.50 Å and 2 Rb at 2.97 to 3.18 Å", "O3": "1 Sn at 1.97 Å, 3 Na (1 at 2.21, 1 at 2.34 and 1 at 2.35 Å) and 2 Rb at 2.96 and 3.46 Å"}, "shortest_distances_of_other_pairs_Å": {"Na–Na": 2.95, "Na–Sn": 3.06, "Rb–Sn": 3.59, "Rb–Rb": 3.79}, "lowest_mixture_of_other_formulas": [{"formula": "Na2SnO3", "space_group": "C2/m", "share_of_atoms": 0.444, "formation_energy_eV_per_atom": -1.925, "structure_is_from": "the Materials Project"}, {"formula": "Rb3NaSnO4", "space_group": "P2_1/c", "share_of_atoms": 0.333, "formation_energy_eV_per_atom": -1.658, "structure_is_by_analogy": true}, {"formula": "Na2O", "space_group": "Fm-3m", "share_of_atoms": 0.222, "formation_energy_eV_per_atom": -1.356, "structure_is_from": "the Materials Project"}], "energy_above_that_mixture_meV_per_atom": 8}, "measured": ["Measured at an unlisted temperature: a = 12.796 Å and c = 15.108 Å (Bernet and Hoppe, Zeitschrift für anorganische und allgemeine Chemie 571, 101, 1989; COD 1535211). The relaxed volume is 1.2% smaller. In the measured cell, the relaxed fractional coordinates put every atom within 0.05 Å of its measured place.", "Measured: volume 17.18 Å³/atom (diffraction)."], "structure": {"origin_choice": 2, "cell": {"a": 12.742, "c": 15.06}, "sites": [["Rb", "16f", 0.229, 0.0128, 0.4148], ["Na", "16f", 0.0034, 0.1132, 0.3199], ["Na", "16f", 0.0215, 0.0913, 0.0573], ["Na", "16f", 0.0307, 0.0895, 0.5643], ["Sn", "16f", 0.0371, 0.0743, 0.8047], ["O", "16f", 0.0396, 0.4006, 0.916], ["O", "16f", 0.0541, 0.4247, 0.6993], ["O", "16f", 0.0806, 0.4261, 0.1854], ["O", "16f", 0.0889, 0.4143, 0.451]], "relaxed_in": "r²SCAN", "before_relaxation": {"source": "a measured one from the Crystallography Open Database", "space_group": "I4_1/a", "origin_choice": 2, "cell": {"a": 12.796, "c": 15.108}, "sites": [["Rb", "16f", 0.2311, 0.013, 0.4173], ["Na", "16f", 0.0035, 0.114, 0.3216], ["Na", "16f", 0.0221, 0.0926, 0.0565], ["Na", "16f", 0.0302, 0.0905, 0.5641], ["Sn", "16f", 0.0372, 0.0732, 0.8047], ["O", "16f", 0.0386, 0.4, 0.9151], ["O", "16f", 0.0527, 0.4239, 0.7001], ["O", "16f", 0.0792, 0.4258, 0.1847], ["O", "16f", 0.0911, 0.4131, 0.4517]]}}, "notes_on_the_results": {"notes": ["DFT reaches this structure both by itself and after a learned potential has taken the relaxation's first steps. No distortion of lower symmetry was looked for, except any that an order of spins or orbitals brings, so the crystal may be unstable against one.", "Through its 5 O, Na1 shares edges with 3 Na and 2 Sn, and corners with 6 Na (Na–O–Na 98 to 156°) and 1 Sn. Through its 4 O, Na2 shares edges with 2 Na and 1 Sn, and corners with 6 Na (Na–O–Na 98 to 148°) and 2 Sn. Through its 4 O, Na3 shares edges with 2 Na, and corners with 4 Na (Na–O–Na 98 to 156°) and 4 Sn. Through its 4 O, Sn shares edges with 3 Na, and corners with 7 Na. That count leaves out Rb.", "The relaxed crystal is itself among the listed phases, one from the Materials Project, and the Materials Project or the COD lists a sample in its space group.", "No moments survive from a start with parallel spins.", "The band gap is indirect, from a point near k = (0.75, 0.17, 0.08) to Γ. The least direct gap lies at Γ. Here k is in the reciprocal axes of the conventional cell."]}, "run_times": {"relaxation_and_ground_state": ["The learned potential PET-MAD, first guess at the structure, which DFT may not use (72 atoms): 16 s on 4 vCPUs (AMD EPYC).", "r²SCAN single point, 4 runs (72 atoms): from 11 s (32 k-points) to 35 s (2×2×2 k-mesh, spin-polarised) on 16 vCPUs, summing to 1.7 min.", "r²SCAN relaxation, 2 runs (72 atoms, 2×2×2 k-mesh): 9 s (4 steps) and 13 s (6 steps) on 16 vCPUs (AMD EPYC).", "r²SCAN single point with band energies, 2 runs (72 atoms, 2×2×2 k-mesh): 11 s (bands at 13 k-points) and 29 s (bands at 15 k-points) on 16 vCPUs.", "r²SCAN+SOC single point with band energies (72 atoms, 2×2×2 k-mesh, bands at 7 k-points): 1.7 min on 16 vCPUs (Intel Xeon).", "Together these used 71 vCPU-minutes."]}}